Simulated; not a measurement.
{"formula": "La2Au4Al3", "space_group": "Cmce", "property": "electric field gradients and quadrupole couplings", "method": {"name": "r²SCAN", "program": "dft", "known_error": "These runs use's own PAW data, which differ from the ground state's."}, "notes": ["The gradients are for atoms at rest. Vzz is the tensor's principal value of largest size. A coupling is the size of eQVzz/h, for the isotope's tabulated quadrupole moment Q (Stone, IAEA, INDC(NDS)-0833, 2021). A site's number counts its element's sites in the structure's order.", "Spin–orbit coupling is left out, which can move the gradients at and beside Au. In our tests it moved some heavy elements' by next to nothing, and Bi's in Bi₂Se₃ by over half."], "caution": "Some of these results are doubtful; see the notes after them.", "structure": {"cell": {"a": 6.148, "b": 16.015, "c": 7.618}, "sites": [["La", "8f", 0, 0.1097, 0.4087], ["Au", "8e", 0.25, 0.441, 0.25], ["Au", "8f", 0, 0.1814, 0.0198], ["Al", "4a", 0, 0, 0], ["Al", "8e", 0.25, 0.2705, 0.25]], "relaxed_in": "r²SCAN", "starting_structure": "a calculated one from the Alexandria database"}, "values": {"sites": {"La": {"Vzz_1e21_V_per_m2": -3.36, "asymmetry": 0.78, "isotope": "139La", "quadrupole_coupling_size_MHz": 16.7, "highest_NQR_line_MHz": 3.35}, "Au1": {"Vzz_1e21_V_per_m2": 22.4, "asymmetry": 0.34, "Vzz_axis": "at 86° to its shortest bond (to Al)", "isotope": "197Au", "quadrupole_coupling_size_MHz": 296, "highest_NQR_line_MHz": 151}, "Au2": {"Vzz_1e21_V_per_m2": -12.2, "asymmetry": 0.32, "Vzz_axis": "at 38° to its shortest bond (to Al)", "isotope": "197Au", "quadrupole_coupling_size_MHz": 161, "highest_NQR_line_MHz": 81.9}, "Al1": {"Vzz_1e21_V_per_m2": 1.15, "asymmetry": 0.97, "isotope": "27Al", "quadrupole_coupling_size_MHz": 4.07, "highest_NQR_line_MHz": 1.08}, "Al2": {"Vzz_1e21_V_per_m2": 1.93, "asymmetry": 0.21, "isotope": "27Al", "quadrupole_coupling_size_MHz": 6.85, "highest_NQR_line_MHz": 2.04}}}, "ground_state": {"method": "r²SCAN", "program": "dft", "energy_above_hull_meV_per_atom": 116, "magnetic_order": "none"}, "notes_on_the_results": {"notes": ["By Löwdin's projections in the DFT code, Au1's d orbitals hold 9.59 electrons, and dxy + dx²−y² − (dxz + dyz)/2 − dz² is −0.02, with z along the axis of Vzz; Au2's d orbitals hold 9.54 electrons, and dxy + dx²−y² − (dxz + dyz)/2 − dz² is +0.02, with z along the axis of Vzz. These counts move charge from anions to cations, so they compare only between sites with like neighbours, and to about 0.03 electron. A positive imbalance makes Vzz more positive, but uneven p orbitals, which aren't counted, often outweigh it.", "The gradient at Au1 and Au2 is less sure than the known error says. Those of linear gold(I) were 11 to 38% too small, and those of square-planar gold(III) up to 1.9 mm/s off, most of all where the measured one is near zero.", "At La, Al1 and Al2, a coarser mesh of k-points may change the gradient by up to a quarter, or by 0.04 × 10²¹ V/m² where it is small.", "Where the asymmetry is near 1, Vzz's sign and axis say little."]}, "run_times": {"this_property": ["r²SCAN single point with electric field gradients (18 atoms, 576 k-points): 2.9 min on 4 vCPUs (Intel Xeon).", "r²SCAN single point with electric field gradients on a coarser k-mesh as a check (18 atoms, 240 k-points): 2.6 min on 4 vCPUs (Intel Xeon).", "r²SCAN single point (18 atoms, 240 k-points): 27 s on 16 vCPUs (Intel Xeon).", "Together these used 30 vCPU-minutes."]}}